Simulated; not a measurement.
{"formula": "Na4MgGe2S6", "space_group": "C2", "property": "spin–orbit splittings at the band edges", "method": {"name": "r²SCAN with spin–orbit coupling", "program": "dft", "known_error": "In our tests on 11 semiconductors with no atom heavier than tellurium, r²SCAN's split-off energies were typically 5% under the measured ones (in Carrier and Wei, arXiv:cond-mat/0403409), while its gaps are usually too narrow, and its spin splittings have had only one test against measurement (Sakano et al., arXiv:1205.3005)."}, "notes": ["The bands, and so the gap, were made self-consistent with spin–orbit coupling, with no atom moved.", "Coordinates of k are in the reciprocal axes of the conventional cell.", "The remaining notes are on the crystal's structure and ground state.", "The gap in r²SCAN is typically 20 to 30% too narrow, by our tests."], "structure": {"cell": {"a": 7.443, "b": 11.422, "c": 6.795, "beta": 106.76}, "sites": [["Na", "2a", 0, 0, 0], ["Na", "2a", 0, 0.3159, 0], ["Na", "2a", 0, 0.675, 0], ["Na", "2b", 0, 0.8491, 0.5], ["Mg", "2b", 0, 0.4843, 0.5], ["Ge", "4c", 0.1674, 0.162, 0.5556], ["S", "4c", 0.2224, 0.5059, 0.2551], ["S", "4c", 0.2276, 0.6522, 0.7173], ["S", "4c", 0.2345, 0.3296, 0.7324]], "relaxed_in": "r²SCAN", "starting_structure": "a guess, made by putting other elements into another crystal's structure, and relaxing or resizing it with learned potentials"}, "values": {"r²SCAN_gap_without_the_coupling_eV": 3.02, "r²SCAN_gap_with_the_coupling_eV": 3.0, "valence_top_at": "near k = (0.32, 0, 0.15)", "conduction_bottom_at": "near k = (0.17, 0, 0.37)", "valence_spin_splitting_meV": 12, "conduction_spin_splitting_meV": 2}, "ground_state": {"method": "r²SCAN", "program": "dft", "energy_above_hull_meV_per_atom": 0, "magnetic_order": "none"}, "notes_on_the_results": {"notes": ["Without the coupling, neither edge is a threefold level that lies clear of the other bands, so no split-off energy is given.", "Spins at the valence edge: the band's two branches lie 12 meV apart, with their spins along [1 0 3]. The edge is a valley away from the k-points at which time reversal makes them meet, so it has no linear coefficient.", "Spins at the conduction edge: the band's two branches lie 2.1 meV apart. The edge lies 0.161 Å⁻¹ from the zone-boundary point k = (0, 0, 0.5), where time reversal makes them meet, and 6.1 meV lower than the band there. That is more than the splitting, so the edge has been moved by something else, and no linear coefficient describes it."]}, "run_times": {"this_property": ["r²SCAN+SOC single point with band energies (13 atoms, 36 k-points, with a search for the band edges over many further k-points): 68 s on 16 vCPUs (Intel Xeon)."]}}